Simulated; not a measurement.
{"formula": "La4IrS3", "space_group": "I4/mmm", "property": "optical response and colour of a metal", "method": {"name": "r²SCAN+rVV10", "program": "dft", "known_error": "In our tests on 21 metals, its reflectance near 633 nm missed the measured one by 4 percentage points in the median, but by 19 to 28 in copper, TiN and AuAl₂, and in an earlier test by 38 in VN."}, "notes": ["The spectrum is that of independent particles, without local fields or spin–orbit coupling. The free electrons' damping isn't calculated, but taken as 0.1 eV. The transitions between bands are smeared by 0.1 eV, and their lifetimes, which would smooth peaks and dips, are left out.", "A reflectance is a flat surface's at normal incidence, and the colour is that of its mirror reflection in daylight. They and ε are means over polarisations. The film is free-standing and has that mean ε, and the sunlight is AM1.5G. The sphere is far smaller than the wavelength, and a value for a range is a mean over photon energy. The dip is the lowest clear local minimum from 390 to 750 nm, and its place is only rough.", "r²SCAN+rVV10 misplaces the f levels of La, so the transitions from or to them are unreliable.", "The lowest plasmon is taken as the first energy at which ε₁ rises through zero with an ε₂ under 2, or under 5 if that zero is sharp. The strongest peak of energy loss can lie far higher. Over 8 eV ε₁ often grazes zero, so the plasmon can be many eV wide, and another zero could have counted. Its energy hasn't been tested against measurement."], "structure": {"cell": {"a": 5.967, "c": 11.682}, "sites": [["La", "4c", 0, 0.5, 0], ["La", "4e", 0, 0, 0.2385], ["Ir", "2a", 0, 0, 0], ["S", "2b", 0, 0, 0.5], ["S", "4d", 0, 0.5, 0.25]], "relaxed_in": "r²SCAN+rVV10", "starting_structure": "a guess, made by putting other elements into another crystal's structure, and relaxing or resizing it with learned potentials"}, "values": {"unscreened_plasma_energy_of_free_electrons_eV": 2.91, "least_unscreened_plasma_energy_over_polarisations_eV": 2.29, "polarisation_of_plasmon_and_onset": "across c", "lowest_plasmon_eV": 11.57, "interband_onset_eV": null, "reflectance_percent": {"450 nm": 33, "550 nm": 25, "633 nm": 34, "650 nm": 34}, "permittivity_at_633_nm": {"ε1": 2.9, "ε2": 7.4}, "dip_in_reflectance": {"wavelength_nm": 520, "reflectance_percent": 23}, "interband_ε2": {"0.5 eV": 32, "0.75 eV": 7.8, "1 eV": 5.0, "1.25 eV": 4.6, "1.5 eV": 5.9, "2 eV": 6.8, "3 eV": 11, "5 eV": 7.3}, "colour_CIELAB": {"L*": 60, "a*": 14, "b*": -5, "C*": 15}, "sunlight_absorbed_by_an_opaque_piece_percent": 61, "daylight_through_a_10_nm_film_percent": 60, "width_of_hyperbolic_range_eV": 0.0, "absorption_of_a_small_sphere_in_water_um2_per_um3": {"400 to 700 nm": 14, "700 to 1350 nm": 14}, "mean_interband_ε2_from_800_to_2500_nm": 7.8}, "ground_state": {"method": "r²SCAN+rVV10", "program": "dft", "energy_above_hull_meV_per_atom": 42, "magnetic_order": "none"}, "notes_on_the_results": {"notes": ["The free electrons' plasma energy is 2.91 eV (3.2 across c and 2.3 along c). The plasmon is given for light polarised across c, where the crystal conducts best. That polarisation's ε₁ first rises through zero at 1.24 eV, but with an ε₂ of 4.8 that is too damped to count as a plasmon. With such a loss a zero counts only if its width is under a fifth of its energy, and this one's width is 0.41 eV. The lowest zero that is sharp, or has little loss, is the plasmon at 11.57 eV.", "Up to 8 eV, the mean ε₂ of the transitions between bands has local peaks of 8.3 at 1.9 eV, 11 at 3.0 eV and 9.5 at 6.1 eV. For light polarised across c, the ε₂ of the transitions between bands is already over 1 at 0.3 eV, the lowest energy that is looked at, so no onset is given. A clear window, in which it stays under 1 just above the plasmon, is looked for only where the plasmon lies under 5 eV.", "At 633 nm, by axis, ε is 0.96 + 9.6i across c and 6.8 + 3.1i along c. Depending on the polarisation, it reflects 40% across c and 23% along c, a contrast of 17 points.", "Between 0.5 and 5 eV, a small sphere of it in water absorbs with its most prominent peak at 1.13 eV, where its cross-section for each volume is 24 μm² per μm³ and ε is −3.1 + 4.5i for the polarisation that absorbs most. By 5 eV that cross-section has risen further, to 39. The sphere's plasmon needs ε₁ near −3.5 and a small ε₂.", "From 6.22 eV to 6.75 eV, ε₁ is negative for one polarisation and positive for another. But to count as hyperbolic it has to be larger in size than ε₂ in both, and no such range is 0.05 eV wide. Within that stretch it comes nearest at 6.44 eV, where ε is 0.40 + 7.6i across c and −0.46 + 7.1i along c."]}, "run_times": {"this_property": ["r²SCAN+rVV10 single point with independent-particle optics (8 atoms, 288 k-points, 144-point k-mesh for the optics, 152 bands, k·p interpolation between the k-points): 62 s on 4 vCPUs (AMD EPYC)."]}}